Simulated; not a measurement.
{"formula": "Sr10Ca", "space_group": "C2/m", "property": "magnetic moments under pressure", "method": {"name": "r²SCAN, from cells of slightly less and more volume with the shape and atoms relaxed, at 0 K", "program": "dft", "known_error": "In our tests of r²SCAN on three strongly magnetic metals, the net moment's fall with pressure was within 12% of the measured one in two of them, but three times too small in YFe₂, and in 29 crystals whose d ln m/d ln V was 1 or more, another meta-GGA found no magnetic order in half, and typically differed by a factor of two in the rest."}, "caution": "Some of these results are doubtful; see the notes after them.", "structure": {"cell": {"a": 21.885, "b": 6.066, "c": 9.585, "beta": 105.33}, "sites": [["Sr", "4i", 0.0898, 0, 0.4481], ["Sr", "4i", 0.1798, 0, 0.9087], ["Sr", "4i", 0.2739, 0, 0.3645], ["Sr", "4i", 0.3655, 0, 0.823], ["Sr", "4i", 0.4559, 0, 0.2696], ["Ca", "2a", 0, 0, 0]], "relaxed_in": "r²SCAN", "starting_structure": "a guess, made by putting other elements into another crystal's structure, and relaxing or resizing it with learned potentials"}, "values": {"log_moment_slope_with_log_volume": null, "hydrostatic_bulk_modulus_GPa": 12.1}, "ground_state": {"method": "r²SCAN", "program": "dft", "energy_above_hull_meV_per_atom": 9, "magnetic_order": "ferromagnetic"}, "notes_on_the_results": {"notes": ["With 2% less and more volume (steps of 0.02 in ln V), and the shape and atoms relaxed, in the same magnetic order, the pressure changes by +0.24 and −0.24 GPa, which is a bulk modulus of 12.1 GPa. Each 1% of volume changes a by 0.30%, b by 0.38% and c by 0.34%, and the angles too.", "The integral of the spin density's size, which is 0.27 μB per atom, changes by −6.77% when squeezed and by +1.20% when stretched. Those make no single slope, as where the spin state changes. The squeezed side alone gives a d ln m/d ln V of 3.38 and the stretched side 0.60, and neither counts as a result.", "Its elastic constants didn't settle whether the structure is mechanically stable, and these results are for it with its symmetry kept.", "The remaining notes are on the crystal's structure and ground state.", "DFT often gives a metal weak moments that the real one lacks, so this one's may not be real."]}, "run_times": {"this_property": ["r²SCAN relaxation in a fixed cell, 9 runs (11 atoms, 160 k-points, spin-polarised): from 99 s to 3.2 min (both of those: 2 steps) on 16 vCPUs, summing to 20 min."]}}